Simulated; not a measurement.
{"formula": "Zr2Mn3Ga", "space_group": "R-3m", "property": "magnetic ordering temperature, exchange couplings and magnons", "method": {"name": "r²SCAN linear response, with a classical Monte Carlo", "program": "The DFT code and UppASD 6.0.2"}, "notes": ["The spins are turned slightly, with all the electrons free to relax, and the energy is mapped on E = −Σ J e·e over pairs of unit vectors, so a positive J favours parallel spins.", "The model leaves out anisotropy, which can hold a collinear order against a small gain.", "The Curie–Weiss temperature is much rougher than an ordering temperature, and can have the wrong sign where couplings compete.", "A coupling's neighbours are the number of such pairs that an atom of its first site has, on average.", "The remaining notes are on the crystal's structure and ground state.", "r²SCAN can give a metal moments that are too large, or that the real one lacks, and can choose the wrong order.", "r²SCAN's large moments on Mn made several metals' volumes over 5% too large in our tests."], "caution": "Some of these results are doubtful; see the notes after them.", "structure": {"cell": {"a": 5.227, "c": 12.796}, "sites": [["Zr", "6c", 0, 0, 0.3793], ["Mn", "9d", 0.5, 0, 0.5], ["Ga", "3a", 0, 0, 0]], "relaxed_in": "r²SCAN", "starting_structure": "a calculated one from the Alexandria database"}, "values": {"neel_temperature_K": null, "mean_field_temperature_K": null, "curie_weiss_temperature_K": 1930, "model_keeps_the_order": false, "magnon_bandwidth_meV": null, "mean_spins_by_hirshfeld_partitioning_μB": {"Mn": 3.32}, "chief_couplings": [{"pair": "Mn–Mn", "distance_Å": 2.61, "neighbours": 2.67, "spins": "opposed", "J_meV": -24.3}, {"pair": "Mn–Mn", "distance_Å": 2.61, "neighbours": 1.33, "spins": "parallel", "J_meV": 7.0}, {"pair": "Mn–Mn", "distance_Å": 4.53, "neighbours": 8, "spins": "half opposed", "J_meV": {"from": 8.6, "to": 25.4}}, {"pair": "Mn–Mn", "distance_Å": 5.23, "neighbours": 0.667, "spins": "parallel", "J_meV": 27.6}, {"pair": "Mn–Mn", "distance_Å": 5.23, "neighbours": 6, "spins": "33% opposed", "J_meV": 16.6}, {"pair": "Mn–Mn", "distance_Å": 5.23, "neighbours": 5.33, "spins": "75% opposed", "J_meV": 1.7}, {"pair": "Mn–Mn", "distance_Å": 5.84, "neighbours": 2.67, "spins": "parallel", "J_meV": 18.3}, {"pair": "Mn–Mn", "distance_Å": 5.84, "neighbours": 5.33, "spins": "half opposed", "J_meV": 11.7}, {"pair": "Mn–Mn", "distance_Å": 6.91, "neighbours": 5.33, "spins": "half opposed", "J_meV": 9.5}, {"pair": "Mn–Mn", "distance_Å": 6.91, "neighbours": 5.33, "spins": "opposed", "J_meV": 5.3}, {"pair": "Mn–Mn", "distance_Å": 6.91, "neighbours": 5.33, "spins": "parallel", "J_meV": -0.3}, {"pair": "Mn–Mn", "distance_Å": 7.39, "neighbours": 6, "spins": "opposed", "J_meV": {"from": -0.2, "to": 10.0}}, {"pair": "Mn–Mn", "distance_Å": 9.05, "neighbours": 24, "spins": "half opposed", "J_meV": {"from": -4.7, "to": 3.8}}]}, "ground_state": {"method": "r²SCAN", "program": "dft", "energy_above_hull_meV_per_atom": 23, "magnetic_order": "antiferromagnetic"}, "notes_on_the_results": {"notes": ["With all its spins parallel, the crystal lies 55 meV per spin above this order in r²SCAN, which is far more than in the model. So its spins don't follow the model, and none of these values can be relied on.", "In this calculation it is a metal. The moment on Zr (0.21 μB) counts as induced, and not as a spin. Induced moments are by Hirshfeld's partitioning. The spins of Mn are given the atoms' own moments, by Hirshfeld's partitioning, since the DFT code's figure for the moment that turns with each is much smaller, or of the other sign. The magnons depend on that choice, and are rough.", "All of one atom's couplings add up to: Mn +157 meV. In such a sum each counts as positive where it favours this order. The model fades them out between 12 and 24 Å, and each sum is of the faded ones, though the chief couplings are given whole. Pairs that the crystal's symmetry relates have different couplings in this order, which no Heisenberg model on a rigid lattice would give. One cause may be that the order strains the cell, so that the pairs' lengths differ from those listed by up to 0.17 Å. The couplings are therefore averaged, and then add up to: Mn +61.4 meV. In the model, parallel spins lie 219 meV per spin below this order, with the structure held.", "Cooled in UppASD, the model ends in another collinear order, 220 meV per spin below this order. That gain is 87.7% of the cooled state's energy. In that state the Mn–Mn pairs at 4.53 Å that are opposed in this order have a mean cosine of +1.00, and the Mn–Mn pairs at 6.91 Å that are opposed in this order have a mean cosine of +1.00. That is for the averaged couplings. With those that were calculated, a small turn lowers this order's energy markedly, so a canted state or another order may lie lower.", "In a classical Monte Carlo (UppASD) the cooled state orders at 1770 K, against 1930 K in mean field. Since that state isn't the collinear order that was calculated, neither of its temperatures is given as a value. Couplings from small turns may not hold so far from the calculated order, so they suggest only that turning some spins would lower it.", "The response is on a k-mesh of 500 points, with a smearing of 0.1 eV.", "A metal's distant couplings converge slowly. In our test on 142 metals of up to 16 atoms, by the force theorem, a k-mesh 1.5 times as fine, with the couplings faded out by 36 Å, changed the mean-field temperature by a median 1%. It changed those stiffnesses and magnon speeds that we would give as values by a median 3%, and one in ten by over 14%, and it reversed the order's stability against small turns in 9 of the metals.", "The remaining notes are on the crystal's structure and ground state.", "Another structure of this formula, one built by analogy with a form of Zr₂Fe₃Ga, in space group P6_3/mmc, lies 18 meV per atom below the crystal.", "A non-collinear magnetic order, of which none was calculated, is likely to be lower.", "In its magnetic order, a distortion strains the crystal by up to 1.9% and shifts atoms by up to 0.02 Å, which is averaged out in the structure that is given."]}, "run_times": {"this_property": ["r²SCAN single point (12 atoms, 72 k-points, spin-polarised, light settings): 13 s on 4 vCPUs (Intel Xeon).", "r²SCAN single point with exchange couplings (12 atoms, 500 k-points, spin-polarised): 32 min on 16 vCPUs (Intel Xeon).", "UppASD, classical Heisenberg Monte Carlo temperature scan with the model's ground state (6 spins and 5,186 couplings per cell, supercells of some thousands of spins): 20 min on 4 vCPUs (Intel Xeon).", "Together these used 9.9 vCPU-hours."]}}